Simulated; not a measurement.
{"material": "Ag(111) on Al-ended Ti₂AlC(0001) (211 MAX structure)", "family": "metal films on conducting carbides and nitrides", "design": {"metal": "Ag(111)", "substrate": "Ti2AlC(0001):Al"}, "interface": "Ag(111) on Al-ended Ti₂AlC(0001) (211 MAX structure)", "metal_structure": "fcc", "model": "A clean film on a clean face, at 0 K. It is strained to a common cell with at least six of its atoms to a layer, and never to a smaller one or a multiple of that, even where the two lattices match, so it usually meets the face at many different sites. The work of adhesion is the work to part them, or twice the metal's surface energy if that is less. The contact angle follows from it by the Young–Dupré equation.", "method": "r²SCAN+rVV10 with PAW at 450 eV, in the DFT code. The learned potential PET-MAD searched for the face's reconstruction and the film's placing, and DFT relaxed the lowest that it found, with the ceramic's lower half held and the film's outer layers rigid. There is no dipole correction. Each material's crystal and surface energy, and an insulator's band edges, were calculated once beforehand, and aren't among this design's timed runs.", "check_against_measurements": {"summary": "The work of adhesion was compared with published wetting, mostly read at second hand (Samsonov 1980, Xiao 1996, Nicholas 1998, Frage 2002, and others). Nearly all is of liquid drops, whose works were divided by 0.78, the median ratio of the liquids' measured tensions to the calculated surface energies. Only six pairs on these crystals were scored, too few for a verdict. Changes between Ag, Cu, Co and Ni on TiN were 0.89 J/m² off, against 1.68 for predicting none. The one change of substrate was 2.7 J/m² off, against a single doubtful angle for Co on ZrN, so the least change is supported only for a change of metal. On TiN and TiC, Ag, Cu, Co and Sn came out 0.5 to 1.2 J/m² too high. Pairs that reacted in the laboratory or were disputed were left out, though some are allowed here, such as Co on TiC. The angle was not scored, and the height is unchecked. Those six are all on the rock salt structure. Two that were found later, Cu on Mo₂C and Ag on Ti₂SnC, were missed by 0.1 and 0.2 J/m². The second was calculated to wet fully, so its value is just twice silver's surface energy. The other structures are unchecked, as are films of Sb, Bi and compounds.", "properties": {"work of adhesion": {"bar": "missed, with an error in a change of 1.30 J/m² where at most 0.45 was allowed, on 4 independent changes where 8 were needed", "least_change_taken_as_resolved": "1.5 J/m²"}}}, "warnings": ["This face's ending names its highest atoms, or an ionic crystal's highest cation, which needn't make up its whole outer plane."], "work_of_adhesion_J_per_m2": 2.36, "work_to_part_J_per_m2": 2.36, "work_to_part_before_sides_relax_J_per_m2": 2.5, "work_to_part_by_PET_MAD_J_per_m2": 2.04, "given_back_as_sides_relax_J_per_m2": {"film": 0.1, "ceramic": 0.03}, "contact_angle_degrees": 25, "metal_surface_energy_J_per_m2": 1.24, "ceramic_surface_energy_mean_of_both_faces_J_per_m2": 2.33, "first_layer_above_highest_ceramic_atom_angstrom": 2.21, "first_layer_to_nearest_ceramic_atom": {"Ag–Al": {"least_angstrom": 2.55, "mean_angstrom": 2.63, "film_atoms": 9, "film_atoms_near_the_least": 9, "near_means_within_angstrom": 0.35}, "Ag–Ti": {"least_angstrom": 4.39, "mean_angstrom": 4.58, "film_atoms": 9, "film_atoms_near_the_least": 8, "near_means_within_angstrom": 0.35}, "Ag–C": {"least_angstrom": 5.59, "mean_angstrom": 5.77, "film_atoms": 9, "film_atoms_near_the_least": 9, "near_means_within_angstrom": 0.35}}, "in_the_top_angstrom_of_a_cell_of_the_bare_face": "1 Al", "area_angstrom2": 64.4, "film_principal_strains": [0.0679, -0.0679], "angle_as_laid_between_film_shortest_in_plane_bond_and_face_shortest_repeat_degrees": 17.0, "k_mesh": [3, 3, 1], "crystals": ["Ti₂AlC is indexed in P63/mmc, with a = 3.049 Å, c = 13.687 Å, as DFT relaxed it. It started from the Materials Project's entry mp-12990, which PET-MAD relaxed first."], "structure_relaxed_by_PET_MAD": {"cell_angstrom": [[1.525, 7.923, 0.0], [-7.624, 2.641, 0.0], [0.0, 0.0, 31.789]], "elements": ["Al", "Al", "Al", "Al", "Al", "Al", "Al", "Al", "Ti", "Ti", "Ti", "Ti", "Ti", "Ti", "Ti", "Ti", "C", "C", "C", "C", "C", "C", "C", "C", "Ti", "Ti", "Ti", "Ti", "Ti", "Ti", "Ti", "Ti", "Al", "Al", "Al", "Al", "Al", "Al", "Al", "Al", "Ti", "Ti", "Ti", "Ti", "Ti", "Ti", "Ti", "Ti", "C", "C", "C", "C", "C", "C", "C", "C", "Ti", "Ti", "Ti", "Ti", "Ti", "Ti", "Ti", "Ti", "Ag", "Ag", "Ag", "Ag", "Ag", "Ag", "Ag", "Ag", "Ag", "Ag", "Ag", "Ag", "Ag", "Ag", "Ag", "Ag", "Ag", "Ag", "Ag", "Ag", "Ag", "Ag", "Ag", "Ag", "Ag", "Ag", "Ag", "Ag", "Ag", "Ag", "Ag", "Ag", "Ag", "Ag", "Ag", "Ag"], "positions_angstrom": [[0.123, 3.401, 16.886], [-4.481, 6.141, 16.854], [-1.524, 0.943, 16.886], [-6.163, 3.454, 16.855], [-3.091, 3.558, 16.894], [-6.206, 8.7, 16.888], [-3.107, 8.894, 16.853], [-1.522, 6.246, 16.922], [-6.091, 7.027, 14.637], [-3.044, 7.053, 14.633], [-0.002, 1.751, 14.622], [-4.583, 4.395, 14.627], [-1.517, 4.403, 14.653], [-4.593, 9.675, 14.622], [-3.052, 1.772, 14.632], [-0.006, 7.05, 14.639], [-4.576, 7.916, 13.478], [-1.526, 7.927, 13.482], [-6.098, 5.276, 13.474], [-3.046, 5.279, 13.491], [-0.002, 5.278, 13.493], [-4.58, 2.638, 13.478], [-1.527, 2.646, 13.485], [-0.007, -0.006, 13.472], [-0.002, 3.521, 12.332], [-4.571, 6.157, 12.329], [-1.53, 0.882, 12.328], [-6.103, 3.516, 12.322], [-3.05, 3.522, 12.332], [-6.106, 8.795, 12.329], [-3.052, 8.801, 12.327], [-1.525, 6.159, 12.336], [-6.099, 7.042, 10.059], [-3.049, 7.042, 10.059], [0.0, 1.761, 10.059], [-4.574, 4.401, 10.059], [-1.525, 4.401, 10.059], [-4.574, 9.683, 10.059], [-3.049, 1.761, 10.059], [0.0, 7.042, 10.059], [-0.001, 3.52, 7.792], [-4.575, 6.161, 7.792], [-1.525, 0.88, 7.792], [-6.1, 3.52, 7.792], [-3.05, 3.52, 7.792], [-6.1, 8.802, 7.792], [-3.05, 8.802, 7.792], [-1.525, 6.161, 7.792], [-4.575, 7.922, 6.618], [-1.525, 7.922, 6.618], [-6.099, 5.281, 6.618], [-3.05, 5.281, 6.618], [-0.001, 5.281, 6.618], [-4.575, 2.641, 6.618], [-1.525, 2.641, 6.618], [1.524, 7.922, 6.618], [-6.099, 7.042, 5.5], [-3.05, 7.042, 5.5], [-0.0, 1.761, 5.5], [-4.575, 4.401, 5.5], [-1.525, 4.401, 5.5], [-4.575, 9.683, 5.5], [-3.05, 1.761, 5.5], [-0.0, 7.042, 5.5], [-2.867, 8.09, 19.274], [-1.382, 13.26, 19.057], [-0.916, 10.192, 19.122], [-5.239, 9.356, 19.185], [-3.886, 14.412, 19.242], [-3.338, 11.355, 19.178], [-7.878, 9.98, 19.078], [-6.462, 15.12, 19.173], [-5.909, 12.244, 19.088], [-2.445, 9.821, 21.563], [-1.99, 6.77, 21.562], [-0.302, 11.808, 21.52], [-4.955, 10.79, 21.578], [-4.512, 7.79, 21.613], [-2.793, 12.825, 21.568], [-7.532, 11.538, 21.523], [-7.049, 8.63, 21.514], [-5.359, 13.667, 21.575], [-1.789, 11.332, 23.936], [-1.45, 8.397, 23.936], [-1.112, 5.463, 23.936], [-4.33, 12.212, 23.936], [-3.992, 9.278, 23.936], [-3.653, 6.343, 23.936], [-6.872, 13.092, 23.936], [-6.533, 10.158, 23.936], [-6.194, 7.224, 23.936], [-3.032, 8.006, 26.289], [-1.168, 12.994, 26.289], [-0.829, 10.06, 26.289], [-5.573, 8.886, 26.289], [-3.709, 13.875, 26.289], [-3.37, 10.94, 26.289], [-8.114, 9.767, 26.289], [-6.25, 14.755, 26.289], [-5.912, 11.821, 26.289]]}, "structure_relaxed_by_DFT": {"cell_angstrom": [[1.525, 7.923, 0.0], [-7.624, 2.641, 0.0], [0.0, 0.0, 31.789]], "elements": ["Al", "Al", "Al", "Al", "Al", "Al", "Al", "Al", "Ti", "Ti", "Ti", "Ti", "Ti", "Ti", "Ti", "Ti", "C", "C", "C", "C", "C", "C", "C", "C", "Ti", "Ti", "Ti", "Ti", "Ti", "Ti", "Ti", "Ti", "Al", "Al", "Al", "Al", "Al", "Al", "Al", "Al", "Ti", "Ti", "Ti", "Ti", "Ti", "Ti", "Ti", "Ti", "C", "C", "C", "C", "C", "C", "C", "C", "Ti", "Ti", "Ti", "Ti", "Ti", "Ti", "Ti", "Ti", "Ag", "Ag", "Ag", "Ag", "Ag", "Ag", "Ag", "Ag", "Ag", "Ag", "Ag", "Ag", "Ag", "Ag", "Ag", "Ag", "Ag", "Ag", "Ag", "Ag", "Ag", "Ag", "Ag", "Ag", "Ag", "Ag", "Ag", "Ag", "Ag", "Ag", "Ag", "Ag", "Ag", "Ag", "Ag", "Ag"], "positions_angstrom": [[0.122, 3.386, 16.871], [-4.464, 6.14, 16.845], [-1.524, 0.949, 16.875], [-6.168, 3.447, 16.853], [-3.077, 3.593, 16.889], [-6.231, 8.668, 16.898], [-3.089, 8.919, 16.86], [-1.53, 6.24, 16.916], [-6.087, 7.024, 14.634], [-3.036, 7.049, 14.632], [0.003, 1.748, 14.622], [-4.58, 4.39, 14.627], [-1.511, 4.403, 14.65], [-4.589, 9.669, 14.632], [-3.042, 1.772, 14.634], [0.0, 7.048, 14.642], [-4.571, 7.914, 13.481], [-1.52, 7.927, 13.486], [-6.096, 5.274, 13.474], [-3.043, 5.279, 13.495], [0.005, 5.279, 13.494], [-4.577, 2.635, 13.484], [-1.521, 2.645, 13.486], [-0.003, -0.008, 13.476], [0.002, 3.52, 12.34], [-4.567, 6.156, 12.339], [-1.526, 0.88, 12.336], [-6.098, 3.513, 12.333], [-3.047, 3.522, 12.341], [-6.101, 8.795, 12.34], [-3.048, 8.802, 12.339], [-1.521, 6.159, 12.345], [-6.099, 7.042, 10.059], [-3.049, 7.042, 10.059], [0.0, 1.761, 10.059], [-4.574, 4.401, 10.059], [-1.525, 4.401, 10.059], [-4.574, 9.683, 10.059], [-3.049, 1.761, 10.059], [0.0, 7.042, 10.059], [-0.001, 3.52, 7.792], [-4.575, 6.161, 7.792], [-1.525, 0.88, 7.792], [-6.1, 3.52, 7.792], [-3.05, 3.52, 7.792], [-6.1, 8.802, 7.792], [-3.05, 8.802, 7.792], [-1.525, 6.161, 7.792], [-4.575, 7.922, 6.618], [-1.525, 7.922, 6.618], [-6.099, 5.281, 6.618], [-3.05, 5.281, 6.618], [-0.001, 5.281, 6.618], [-4.575, 2.641, 6.618], [-1.525, 2.641, 6.618], [1.524, 7.922, 6.618], [-6.099, 7.042, 5.5], [-3.05, 7.042, 5.5], [-0.0, 1.761, 5.5], [-4.575, 4.401, 5.5], [-1.525, 4.401, 5.5], [-4.575, 9.683, 5.5], [-3.05, 1.761, 5.5], [-0.0, 7.042, 5.5], [-2.811, 8.084, 19.254], [-1.404, 13.328, 19.084], [-0.963, 10.176, 19.083], [-5.136, 9.425, 19.101], [-3.945, 14.49, 19.181], [-3.334, 11.476, 19.166], [-7.819, 9.937, 19.025], [-6.545, 15.081, 19.141], [-5.952, 12.241, 19.053], [-2.449, 9.841, 21.502], [-1.983, 6.772, 21.523], [-0.307, 11.803, 21.482], [-4.973, 10.776, 21.521], [-4.508, 7.794, 21.535], [-2.798, 12.833, 21.537], [-7.545, 11.524, 21.448], [-7.047, 8.61, 21.428], [-5.364, 13.646, 21.498], [-1.796, 11.319, 23.84], [-1.457, 8.384, 23.84], [-1.118, 5.45, 23.84], [-4.337, 12.199, 23.84], [-3.998, 9.265, 23.84], [-3.66, 6.33, 23.84], [-6.878, 13.079, 23.84], [-6.54, 10.145, 23.84], [-6.201, 7.211, 23.84], [-3.038, 7.993, 26.193], [-1.175, 12.981, 26.193], [-0.836, 10.047, 26.193], [-5.58, 8.873, 26.193], [-3.716, 13.862, 26.193], [-3.377, 10.927, 26.193], [-8.121, 9.754, 26.193], [-6.257, 14.742, 26.193], [-5.918, 11.808, 26.193]]}, "run_times": ["search of a film's placings with PET-MAD (100 atoms): 42 s on 16 vCPUs (Intel Xeon).", "r²SCAN+rVV10 relaxation of a slab, 5 runs (36 to 100 atoms): 27 to 206 s each on 16 vCPUs (AMD EPYC, Intel Xeon)."]}